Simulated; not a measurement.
{"stack_from_the_bottom_up": "CoSi(001) | 7 atomic planes of N-terminated TiN(111) | CoSi(001)", "subject": "The electrical resistance and the adhesion of a thin crystalline layer between two conductors, as at the floor of a via in a chip's wiring.", "series": ["Conductors on both sides of 7 atomic planes of N-terminated TiN(111) (what changes is the conductor, and with it the match of the lattices)", "Liners between two crystals of CoSi(001) (what changes is the liner, which is one sheet, a film of about 1 nm, or a few such films)"], "method": {"structure": "Plane-wave PAW r²SCAN in our DFT code, at 0 K, with a smooth cutoff centred on 510 eV and no spin–orbit coupling. The slab has 284 atoms and 95 Å², with vacuum beyond it and a dipole correction. Its crystals share one plane lattice, at which each bulk was relaxed along the normal. Each lead's outer planes keep that bulk's spacing, and the upper ones move as one block. The rest was relaxed with 10 k-points in the plane and 0.2 eV of Gaussian smearing, with spin. The candidate forms were ranked without spin, and only the lowest few were tried with it.", "search": "The learned potentials PET-MAD-XS and PET-MAD proposed forms, in 495 relaxations and short anneals. Those varied each crystal's translation and twin, and the number of each lead's atoms at its face (by whole formula units), which come from or go to its bulk. 2 of 2 independent searches ended within 0.01 J/m² of PET-MAD's lowest. r²SCAN relaxed 6 forms, and the lowest that kept both leads' crystals whole is given. The faces, their terminations and orientation, and the repeat were chosen, and not searched. The interfaces were kept sharp, so mixing and reaction weren't tried.", "resistance": "Landauer transmission at zero bias between two semi-infinite perfect crystals, from plane-wave PAW DFT in our DFT code, in r²SCAN, PBEsol and LDA, all on one structure. The junction's potential comes from a slab of 504 atoms, with about 15 Å or more of each crystal, k-points that span 38 Å or more, Fermi–Dirac occupations at 300 K and no search for lower electronic states. Each crystal's potential comes from a bulk run of its own. The plane waves fade out smoothly around 510 eV in r²SCAN, 480 eV in PBEsol and 510 eV in LDA. The conductance per area, G, is averaged over the electrons' energies at 300 K, with the atoms at rest, and is summed over 50 inequivalent k-points in r²SCAN, on a fixed mesh of 16×6. With G₁ and G₂ the perfect crystals' ballistic conductances, the specific resistance is 1/G − (1/G₁ + 1/G₂)/2, a formula that takes the arriving electrons' directions to be randomised. G is both spins' sum, as if they mixed freely in the crystals. 1 fΩ m² is 10⁻¹⁵ Ω m².", "adhesion": "The work of adhesion parts two materials. A bare lead is left with a perfect, pure face, for which any atoms come from or go to its bulk, and a film stays on its other side. Each half keeps the stack's plane lattice, and was shaken and relaxed by r²SCAN, with no search for reconstructions. The energies are single points with 18 k-points and 0.15 eV of smearing, extrapolated to none, each with a search for lower electronic states, which tries other magnetic orders in r²SCAN only. PBEsol and RPBE use r²SCAN's structures, scaled evenly to their own mean volume of the two leads."}, "checks_and_errors": {"resistance": "This method missed its lab check. On sharp joins of 27 pairs of elemental metals, the main method differed from the resistances measured in cold, mostly sputtered multilayers by a factor of 1.8 on average, with 16 too high, and several off by over threefold. A magnet counted by a quarter of the sum of its two spins' resistances. Without the 4 pairs that mix most in those samples the mean factor was 1.6. Where two pairs' measurements differ by over 75%, it ordered them rightly 83% of the time. Through a layer of h-BN it was many orders of magnitude under the one measurement, whose transferred sheet may not have been in clean contact. We found no usable measurement for a conducting liner, a residue or a compound's join. As a second code, SIESTA with TBtrans repeated 88 of our smaller junctions in PBEsol, on the same structures and by the same formula. Of those, 53 had a liner or residue, and 81 were drawn at random. It gave no result on 2 more. It hadn't finished 2 more. Our DFT code's whole resistance differed from SIESTA's by a median 1.9%, and by at most 17%.", "adhesion": "Works of adhesion missed our lab check, on 12 similar pairs, nearly all with Cu. Clean cells at 0 K differed from the measurements, most of which were made hot, by 99% of their size on average (10 too high).", "our_tests_of_these_stacks": "In 12 stacks, longer leads with refined k-points moved the resistance by under 4%, but by 9% through graphene. In eight, denser k-points moved the work by under 1%. Relaxing 4 Å more of each lead moved the work by up to 3%, and the resistance by up to 4% in six joins and by 5, 9 and 21% through three crystalline films. In 11 such stacks drawn at random, a search of twice the effort from another seed found a form over 0.01 J/m² lower once, by 0.08 J/m². The match matters more: Mo(001) | TiN(001) | Mo(001) had about three times the resistance and twice the adhesion with Mo[100] along TiN[110], atom for atom, as with their cube axes aligned, at 8:9 cells. ", "limits": "The film has no vacancies or grain boundaries, and its atoms are at rest, so it lacks a real film's own resistivity, and its resistance needn't rise with its thickness. A real liner is often amorphous, off its formula or oxidised. A small repeat has no widely spaced misfit dislocations, and fixes the crystals' orientation and strain."}, "layers_in_r²SCAN": {"lower CoSi": {"crystal": "B20", "surface_cells": 5, "principal_strains_in_the_plane_percent": [0.1, -1.1], "strain_along_the_normal_percent": 0.4}, "TiN": {"crystal": "rock salt", "surface_cells": 12, "principal_strains_in_the_plane_percent": [2.4, -0.2], "height_from_its_lowest_atom_to_its_highest_A": 7.34, "mean_and_largest_distance_of_an_atom_from_its_crystal's_site_A": [0.09, 0.25], "least_angle_between_its_closest_rows_of_metal_or_Si_atoms_and_those_of_the_crystal_below_deg": 7}, "upper CoSi": {"crystal": "B20", "surface_cells": 5, "principal_strains_in_the_plane_percent": [0.1, -1.1], "strain_along_the_normal_percent": 0.4, "least_angle_between_its_closest_rows_of_metal_or_Si_atoms_and_those_of_the_crystal_below_deg": 7}, "atoms_added_to_the_lower_and_the_upper_lead's_perfect_face": [0, 0]}, "resistance": {"by_method": {"PBEsol": {"specific_resistance_fOhm_m2": 33.2, "conductance_per_fOhm_m2": 0.0213, "perfect_crystal's_ballistic_conductance_per_fOhm_m2": 0.0729, "percent_of_channels_reflected": 70.8, "specific_resistance_by_spin_fOhm_m2": {"up": 71.8, "down": 67.1}, "change_in_the_resistance_on_every_other_k_point_percent": -2.9}, "LDA": {"specific_resistance_fOhm_m2": 31.7, "conductance_per_fOhm_m2": 0.02227, "perfect_crystal's_ballistic_conductance_per_fOhm_m2": 0.0759, "percent_of_channels_reflected": 70.6, "specific_resistance_by_spin_fOhm_m2": {"up": 63.2, "down": 63.1}, "change_in_the_resistance_on_every_other_k_point_percent": -4.4}}, "range_across_methods_as_percent_of_their_mean": 87.8, "what_it_adds_to_a_via_of_10_by_10_nm_in_r²SCAN_ohm": 717, "spin": "r²SCAN's resistance is with spin, and with moments of up to 1.2 μB at or near the film. Without spin the same structure has 39.2 fΩ m² (45% less), though that slab has about 15 Å of each crystal, k-points that span 57 Å and Fermi–Dirac occupations at 300 K. PBEsol kept moments too, so the value without spin needn't be the truer one.", "r²SCAN_without_spin": {"specific_resistance_fOhm_m2": 39.2, "conductance_per_fOhm_m2": 0.01824, "perfect_crystal's_ballistic_conductance_per_fOhm_m2": 0.064, "percent_of_channels_reflected": 71.5, "change_in_the_resistance_on_every_other_k_point_percent": -1.8, "doubts": ["In r²SCAN: the program recommends a higher cutoff, though in four stacks with CoSi one that was 1.6 times as high changed PBEsol's resistance by under 0.3%.", "Some of these results are doubtful; see the notes after them."], "notes_on_the_results": {"doubts": ["In r²SCAN: a crystal's potential in the slab strays from its bulk's by over 0.15 eV somewhere, so the slab may be too short.", "In r²SCAN: a crystal has few channels. "]}}}, "adhesion": {"lower CoSi | TiN": {"work_of_adhesion_J_m2": {"r²SCAN": 1.66, "PBEsol": 2.18, "RPBE": 1.06}, "work_functions_of_the_parted_faces_in_r²SCAN_eV": {"lower half": 4.63, "upper half": 6.66}}, "TiN | upper CoSi": {"work_of_adhesion_J_m2": {"r²SCAN": 1.66, "PBEsol": 2.18, "RPBE": 1.06}, "work_functions_of_the_parted_faces_in_r²SCAN_eV": {"lower half": 6.66, "upper half": 4.61}}}, "other_low_forms": [{"r²SCAN_energy_over_the_given_form_J_m2": 0.0, "doubts": ["In r²SCAN: the program recommends a higher cutoff, though in four stacks with CoSi one that was 1.6 times as high changed PBEsol's resistance by under 0.3%.", "Some of these results are doubtful; see the notes after them."], "notes_on_the_results": {"doubts": ["In r²SCAN: a crystal's potential in the slab strays from its bulk's by over 0.15 eV somewhere, so the slab may be too short.", "In r²SCAN: a crystal has few channels. "]}}], "with_copper_for_comparison": {"Cu(111) | 7 atomic planes of N-terminated TiN(111) | Cu(111)": {"specific_resistance_fOhm_m2": {"r²SCAN": 2.62, "PBEsol": 2.2, "LAK": 2.89}, "work_of_adhesion_J_m2": {"r²SCAN": 1.85, "PBEsol": 2.19, "RPBE": 0.94}}}, "bonds_and_charges_in_r²SCAN": {"lower CoSi | TiN": {"spacing_of_the_two_first_layers_A": 1.57, "their_ranges_of_heights_A": [0.42, 0.27], "pairs_of_the_two_materials": {"Si-N": {"shortest_A": 1.78, "within_2.18_A": {"per_nm2": 8.4, "mean_A": 1.83}}, "Si-Ti": {"shortest_A": 2.76, "within_3.07_A": {"per_nm2": 5.3, "mean_A": 2.95}}, "Co-N": {"shortest_A": 1.86, "within_2.41_A": {"per_nm2": 9.5, "mean_A": 2.09}}, "Co-Ti": {"shortest_A": 2.64, "within_3.3_A": {"per_nm2": 9.5, "mean_A": 2.99}}}, "atoms_at_the_interface": {"lower CoSi": {"Co": {"atoms": 5, "mean_bader_charge_e": -0.11, "mean_hirshfeld_moment_muB": -0.14}, "Si": {"atoms": 5, "mean_bader_charge_e": 1.2, "mean_hirshfeld_moment_muB": -0.02}}, "TiN": {"N": {"atoms": 12, "mean_bader_charge_e": -1.7, "mean_hirshfeld_moment_muB": 0.0}}}}, "TiN | upper CoSi": {"about": "The upper CoSi's first layer here also takes in atoms from beneath its outermost ones, and the spacing counts from the mean height of them all.", "their_ranges_of_heights_A": [0.29, 1.43], "pairs_of_the_two_materials": {"N-Si": {"shortest_A": 1.79, "within_2.18_A": {"per_nm2": 8.4, "mean_A": 1.82}}, "N-Co": {"shortest_A": 1.86, "within_2.41_A": {"per_nm2": 9.5, "mean_A": 2.08}}, "Ti-Si": {"shortest_A": 2.75, "within_3.07_A": {"per_nm2": 5.3, "mean_A": 2.95}}, "Ti-Co": {"shortest_A": 2.69, "within_3.3_A": {"per_nm2": 9.5, "mean_A": 2.99}}}, "atoms_at_the_interface": {"TiN": {"N": {"atoms": 12, "mean_bader_charge_e": -1.71, "mean_hirshfeld_moment_muB": 0.01}}, "upper CoSi": {"Co": {"atoms": 10, "mean_bader_charge_e": -0.26, "mean_hirshfeld_moment_muB": 0.2}, "Si": {"atoms": 10, "mean_bader_charge_e": 0.95, "mean_hirshfeld_moment_muB": -0.01}}}}, "the leads' deeper relaxed planes": {"lower CoSi": {"Co": {"atoms": 20, "mean_bader_charge_e": -0.5, "mean_hirshfeld_moment_muB": 0.19}, "Si": {"atoms": 20, "mean_bader_charge_e": 0.53, "mean_hirshfeld_moment_muB": -0.01}}, "upper CoSi": {"Co": {"atoms": 20, "mean_bader_charge_e": -0.51, "mean_hirshfeld_moment_muB": 0.13}, "Si": {"atoms": 20, "mean_bader_charge_e": 0.53, "mean_hirshfeld_moment_muB": -0.01}}}, "net_bader_charge_e_per_nm2": {"lower CoSi": 7.8, "TiN": -15.6, "upper CoSi": 7.8}}, "notes": ["In r²SCAN, PBEsol and LDA: a crystal's potential in the slab strays from its bulk's by over 0.15 eV somewhere, so the slab may be too short.", "In r²SCAN, PBEsol and LDA: a crystal has few channels. ", "In r²SCAN, PBEsol and LDA: the program recommends a higher cutoff, though in four stacks with CoSi one that was 1.6 times as high changed PBEsol's resistance by under 0.3%.", "In PBEsol and LDA: some or all of the moments that the run started with faded.", "The largest moment between the leads is 1.2 μB in r²SCAN, 0.2 μB in PBEsol and 0.0 μB in LDA.", "r²SCAN found moments of up to 1.2 μB in the stack, 1.1 μB in the lower half of cut 1, 1.1 μB in the upper half of cut 1, 1.1 μB in the lower half of cut 2 and 1.1 μB in the upper half of cut 2, counting the slab's far faces.", "RPBE found moments of up to 0.7 μB in the stack, 0.6 μB in the lower half of cut 1, 0.6 μB in the upper half of cut 1, 0.6 μB in the lower half of cut 2 and 0.6 μB in the upper half of cut 2, counting the slab's far faces."], "structure": {"about": "The relaxed slab. Its first 40 atoms and its next 40 are perfect crystal, which the lower and the upper lead continue.", "cell_A": [[6.1268, 0.0, 0.0], [-3.0634, 15.5127, 0.0], [0.0, 0.0, 44.0]], "atoms_A": [["Co", 2.425, 11.765, 9.617], ["Co", -0.638, 8.663, 9.617], ["Co", 2.425, 5.56, 9.617], ["Co", 5.489, 2.458, 9.617], ["Co", -0.638, 14.868, 9.617], ["Si", 1.534, 13.896, 9.572], ["Si", -1.53, 10.794, 9.572], ["Si", 1.534, 7.691, 9.572], ["Si", 4.597, 4.589, 9.572], ["Si", 1.534, 1.486, 9.572], ["Si", -2.106, 13.315, 8.75], ["Si", 0.958, 10.213, 8.75], ["Si", 4.021, 7.11, 8.75], ["Si", 0.958, 4.007, 8.75], ["Si", 4.021, 0.905, 8.75], ["Co", 0.002, -0.002, 8.7], ["Co", 0.002, 12.408, 8.7], ["Co", 3.066, 9.305, 8.7], ["Co", 0.002, 6.203, 8.7], ["Co", 3.066, 3.1, 8.7], ["Co", 2.17, 13.311, 7.418], ["Co", -0.894, 10.209, 7.418], ["Co", 2.17, 7.106, 7.418], ["Co", 5.233, 4.003, 7.418], ["Co", 2.17, 0.901, 7.418], ["Si", 3.061, 11.18, 7.373], ["Si", -0.002, 8.078, 7.373], ["Si", 3.061, 4.975, 7.373], ["Si", -0.002, 1.873, 7.373], ["Si", -0.002, 14.283, 7.373], ["Si", -2.489, 14.864, 6.55], ["Si", 0.574, 11.761, 6.55], ["Si", 3.638, 8.659, 6.55], ["Si", 0.574, 5.556, 6.55], ["Si", 3.638, 2.454, 6.55], ["Co", -1.534, 12.669, 6.5], ["Co", 1.529, 9.566, 6.5], ["Co", 4.593, 6.463, 6.5], ["Co", 1.529, 3.361, 6.5], ["Co", 4.593, 0.258, 6.5], ["Co", 0.822, 5.922, 33.154], ["Co", 3.885, 9.025, 33.154], ["Co", 0.822, 12.127, 33.154], ["Co", -2.242, 15.23, 33.154], ["Co", 3.885, 2.82, 33.154], ["Si", 1.777, 3.727, 33.204], ["Si", -1.287, 6.829, 33.204], ["Si", 1.777, 9.932, 33.204], ["Si", -1.287, 13.034, 33.204], ["Si", 4.84, 0.624, 33.204], ["Si", 2.353, 7.41, 34.026], ["Si", -0.71, 10.513, 34.026], ["Si", 2.353, 13.616, 34.026], ["Si", 2.353, 1.205, 34.026], ["Si", -0.71, 4.308, 34.026], ["Co", 3.245, 5.28, 34.071], ["Co", 0.181, 8.382, 34.071], ["Co", 3.245, 11.485, 34.071], ["Co", 0.181, 14.587, 34.071], ["Co", 0.181, 2.177, 34.071], ["Co", 2.349, 3.08, 35.354], ["Co", -0.715, 6.183, 35.354], ["Co", 2.349, 9.285, 35.354], ["Co", -0.715, 12.388, 35.354], ["Co", 2.349, 15.49, 35.354], ["Si", 1.394, 5.276, 35.404], ["Si", 4.457, 8.378, 35.404], ["Si", 1.394, 11.481, 35.404], ["Si", -1.67, 14.583, 35.404], ["Si", 4.457, 2.173, 35.404], ["Si", 3.881, 4.694, 36.226], ["Si", 0.817, 7.797, 36.226], ["Si", 3.881, 10.899, 36.226], ["Si", 0.817, 14.002, 36.226], ["Si", 0.817, 1.592, 36.226], ["Co", 2.989, 6.825, 36.271], ["Co", -0.074, 9.928, 36.271], ["Co", 2.989, 13.03, 36.271], ["Co", 2.989, 0.62, 36.271], ["Co", -0.074, 3.723, 36.271], ["Co", 2.155, 13.567, 16.559], ["Co", -0.818, 9.952, 16.154], ["Co", 2.341, 6.98, 16.318], ["Co", 5.266, 4.055, 16.135], ["Co", 2.086, 0.874, 16.381], ["Si", 3.228, 10.828, 16.554], ["Si", 0.137, 7.871, 16.192], ["Si", 3.029, 4.762, 16.208], ["Si", 0.09, 1.972, 16.181], ["Si", -0.042, 14.281, 16.215], ["Si", -2.555, 14.937, 15.375], ["Si", 0.602, 11.748, 16.052], ["Si", 3.658, 8.604, 15.354], ["Si", 0.625, 5.52, 15.314], ["Si", 3.759, 2.36, 16.079], ["Co", -1.49, 12.603, 15.468], ["Co", 1.563, 9.503, 15.297], ["Co", 4.658, 6.456, 15.22], ["Co", 1.612, 3.3, 15.137], ["Co", 4.582, 0.305, 15.242], ["Co", 2.365, 11.781, 14.432], ["Co", -0.614, 8.632, 13.985], ["Co", 2.452, 5.539, 13.99], ["Co", 5.458, 2.46, 14.009], ["Co", -0.67, 14.847, 14.078], ["Si", 1.515, 13.864, 14.076], ["Si", -1.502, 10.795, 14.079], ["Si", 1.569, 7.671, 14.009], ["Si", 4.591, 4.555, 13.974], ["Si", 1.569, 1.455, 13.97], ["Si", -2.136, 13.26, 13.284], ["Si", 0.965, 10.287, 13.26], ["Si", 4.047, 7.111, 13.129], ["Si", 0.962, 4.0, 13.114], ["Si", 4.003, 0.917, 13.172], ["Co", 6.12, -0.009, 13.115], ["Co", 0.003, 12.43, 13.135], ["Co", 3.083, 9.374, 13.139], ["Co", 0.043, 6.225, 13.069], ["Co", 3.087, 3.121, 13.012], ["Co", 2.186, 13.28, 11.88], ["Co", -0.892, 10.22, 11.87], ["Co", 2.187, 7.109, 11.836], ["Co", 5.236, 3.983, 11.81], ["Co", 2.166, 0.88, 11.808], ["Si", 3.057, 11.187, 11.799], ["Si", 0.015, 8.101, 11.774], ["Si", 3.071, 4.979, 11.743], ["Si", -0.006, 1.854, 11.778], ["Si", -0.004, 14.268, 11.807], ["Si", -2.492, 14.833, 10.98], ["Si", 0.58, 11.763, 10.997], ["Si", 3.642, 8.675, 10.973], ["Si", 0.574, 5.553, 10.943], ["Si", 3.634, 2.425, 10.934], ["Co", -1.542, 12.655, 10.926], ["Co", 1.532, 9.579, 10.927], ["Co", 4.601, 6.471, 10.899], ["Co", 1.514, 3.352, 10.89], ["Co", 4.588, 0.236, 10.917], ["N", -2.384, 12.21, 17.73], ["N", 0.856, 12.254, 17.815], ["N", -0.708, 14.824, 17.793], ["N", 2.314, 14.838, 17.973], ["N", 3.764, 1.909, 17.867], ["N", 0.745, 1.816, 17.831], ["N", -0.72, 4.557, 17.944], ["N", 2.376, 4.534, 17.87], ["N", 0.806, 7.252, 17.746], ["N", 3.772, 7.147, 17.86], ["N", 2.393, 9.846, 17.871], ["N", -0.743, 9.733, 17.998], ["Ti", -0.74, 11.457, 18.854], ["Ti", 2.302, 11.442, 19.076], ["Ti", 0.804, 14.001, 18.967], ["Ti", -2.309, 13.978, 18.875], ["Ti", 5.343, 1.001, 18.949], ["Ti", 2.311, 1.064, 19.005], ["Ti", 0.793, 3.697, 18.783], ["Ti", 3.886, 3.669, 18.854], ["Ti", 2.322, 6.304, 18.906], ["Ti", -0.812, 6.297, 18.812], ["Ti", 3.859, 8.872, 18.893], ["Ti", 0.816, 8.949, 18.938], ["N", -0.76, 13.147, 20.189], ["N", 2.324, 13.16, 20.22], ["N", 3.835, 0.204, 20.203], ["N", 0.773, 0.186, 20.186], ["N", 5.388, 2.791, 20.155], ["N", 2.31, 2.817, 20.153], ["N", 0.791, 5.405, 20.121], ["N", 3.848, 5.417, 20.14], ["N", 2.315, 8.005, 20.152], ["N", -0.74, 7.982, 20.151], ["N", 3.863, 10.586, 20.209], ["N", 0.781, 10.601, 20.206], ["Ti", 0.789, 12.292, 21.431], ["Ti", -2.263, 12.3, 21.413], ["Ti", 2.305, 14.863, 21.418], ["Ti", -0.756, 14.908, 21.41], ["Ti", 0.776, 1.959, 21.367], ["Ti", 3.858, 1.942, 21.383], ["Ti", 2.322, 4.503, 21.346], ["Ti", -0.74, 4.559, 21.347], ["Ti", 3.835, 7.126, 21.373], ["Ti", 0.787, 7.128, 21.362], ["Ti", -0.739, 9.759, 21.348], ["Ti", 2.319, 9.657, 21.44], ["N", 0.776, 14.015, 22.655], ["N", -2.284, 14.002, 22.632], ["N", 5.36, 1.119, 22.594], ["N", 2.318, 1.095, 22.597], ["N", 0.791, 3.7, 22.554], ["N", 3.849, 3.714, 22.574], ["N", 2.33, 6.268, 22.587], ["N", -0.751, 6.255, 22.556], ["N", 3.839, 8.831, 22.584], ["N", 0.798, 8.818, 22.587], ["N", -0.745, 11.418, 22.63], ["N", 2.31, 11.445, 22.64], ["Ti", 2.367, 13.122, 24.022], ["Ti", -0.764, 13.127, 23.865], ["Ti", 0.719, 0.228, 23.901], ["Ti", 3.806, 0.215, 23.938], ["Ti", 2.316, 2.837, 23.779], ["Ti", 5.399, 2.9, 23.811], ["Ti", 3.884, 5.445, 23.885], ["Ti", 0.76, 5.41, 23.805], ["Ti", -0.731, 7.98, 23.69], ["Ti", 2.304, 7.96, 23.967], ["Ti", 0.742, 10.478, 23.844], ["Ti", 3.828, 10.551, 23.877], ["N", 2.264, 14.895, 24.828], ["N", -0.824, 14.904, 24.883], ["N", 0.827, 1.989, 24.828], ["N", 3.883, 2.091, 24.962], ["N", 2.272, 4.559, 24.971], ["N", -0.752, 4.572, 24.792], ["N", 3.978, 7.196, 25.043], ["N", 0.723, 7.124, 24.981], ["N", -0.822, 9.589, 24.944], ["N", 2.299, 9.686, 24.784], ["N", 0.798, 12.162, 25.07], ["N", -2.186, 12.268, 24.905], ["Co", 2.576, 3.093, 26.451], ["Co", -0.61, 5.865, 26.195], ["Co", 2.401, 9.419, 26.624], ["Co", -0.813, 12.414, 26.463], ["Co", 2.477, 15.338, 26.643], ["Si", 1.607, 5.128, 26.545], ["Si", -1.696, 8.574, 26.197], ["Si", 1.472, 11.534, 26.608], ["Si", -1.463, 14.636, 26.552], ["Si", 4.56, 1.923, 26.61], ["Si", 4.004, 4.683, 27.438], ["Si", 0.888, 7.706, 26.741], ["Si", 3.856, 10.955, 27.423], ["Si", 0.801, 14.031, 27.476], ["Si", 0.827, 1.637, 26.597], ["Co", 3.028, 6.784, 27.361], ["Co", -0.063, 9.814, 27.375], ["Co", 2.99, 13.049, 27.593], ["Co", 2.964, 0.613, 27.627], ["Co", 0.035, 3.652, 27.512], ["Co", 0.817, 5.996, 28.568], ["Co", 3.924, 8.98, 28.644], ["Co", 0.79, 12.109, 28.729], ["Co", -2.23, 15.236, 28.806], ["Co", 3.94, 2.805, 28.716], ["Si", 1.833, 3.656, 28.772], ["Si", -1.239, 6.865, 28.65], ["Si", 1.762, 9.896, 28.776], ["Si", -1.284, 13.04, 28.805], ["Si", 4.891, 0.606, 28.803], ["Si", 2.355, 7.415, 29.515], ["Si", -0.718, 10.495, 29.567], ["Si", 2.335, 13.609, 29.656], ["Si", 2.323, 1.218, 29.652], ["Si", -0.675, 4.312, 29.582], ["Co", 3.248, 5.28, 29.627], ["Co", 0.155, 8.372, 29.662], ["Co", 3.215, 11.457, 29.674], ["Co", 0.163, 14.586, 29.712], ["Co", 0.161, 2.168, 29.739], ["Co", 2.357, 3.098, 30.959], ["Co", -0.68, 6.183, 30.875], ["Co", 2.355, 9.262, 30.92], ["Co", -0.714, 12.369, 30.947], ["Co", 2.353, 15.492, 30.967], ["Si", 1.415, 5.296, 30.962], ["Si", 4.448, 8.369, 30.962], ["Si", 1.382, 11.46, 30.998], ["Si", -1.677, 14.574, 31.015], ["Si", 4.446, 2.184, 31.008], ["Si", 3.895, 4.709, 31.8], ["Si", 0.829, 7.789, 31.798], ["Si", 3.884, 10.888, 31.808], ["Si", 0.815, 13.997, 31.831], ["Si", 0.83, 1.606, 31.841], ["Co", 3.003, 6.829, 31.838], ["Co", -0.077, 9.915, 31.858], ["Co", 2.981, 13.024, 31.871], ["Co", 2.993, 0.624, 31.872], ["Co", -0.061, 3.762, 31.851]]}, "run_times": ["r²SCAN relaxation of a bulk crystal, in our DFT code, 2 runs (2 to 8 atoms): 5 to 12 s each on 8 vCPUs (AMD EPYC).", "r²SCAN relaxation of the bulk crystals on their common plane lattice, in our DFT code (8 atoms): 137 s on 8 vCPUs (AMD EPYC).", "search for the stack's forms with the learned potentials PET-MAD-XS and PET-MAD, 2 runs (284 atoms): 2,234 to 2,625 s each on 16 vCPUs (AMD EPYC, Intel Xeon).", "r²SCAN relaxation of the stack, in our DFT code, 7 runs (280 to 284 atoms): 36 to 218 s each on one H200.", "r²SCAN single point of a strained bulk crystal, in our DFT code (8 atoms): 147 s on 8 vCPUs (AMD EPYC).", "r²SCAN relaxation of the stack, in our DFT code, 2 runs (284 to 286 atoms): 38 to 224 s each on one H100.", "r²SCAN single point, in our DFT code, 9 runs (100 to 284 atoms): 173 to 1,837 s each on one H200.", "r²SCAN relaxation of one of the parted halves, in our DFT code (100 atoms): 194 s on 16 vCPUs (AMD EPYC).", "r²SCAN single point, in our DFT code, in which at least one calculation stopped for want of memory: 1,547 s on 16 vCPUs (AMD EPYC).", "r²SCAN single point, in our DFT code, 4 runs (100 to 184 atoms): 160 to 965 s each on one H100.", "r²SCAN relaxation of one of the parted halves, in our DFT code, 2 runs (100 to 184 atoms): 29 to 56 s each on one H100.", "PBEsol relaxation of a bulk crystal, in our DFT code (8 atoms): 13 s on 16 vCPUs (AMD EPYC).", "PBEsol single point, in our DFT code (100 atoms): 792 s on 32 vCPUs (AMD EPYC).", "RPBE relaxation of a bulk crystal, in our DFT code (8 atoms): 17 s on 16 vCPUs (AMD EPYC).", "RPBE single point, in our DFT code (100 atoms): 508 s on 32 vCPUs (AMD EPYC).", "r²SCAN relaxation of one of the parted halves, in our DFT code (184 atoms): 572 s on 32 vCPUs (AMD EPYC).", "PBEsol single point, in our DFT code (184 atoms): 96 s on one H100.", "RPBE single point, in our DFT code (184 atoms): 140 s on one H100.", "PBEsol single point, in our DFT code, 3 runs (100 to 284 atoms): 34 to 129 s each on one H200.", "RPBE single point, in our DFT code, 3 runs (100 to 284 atoms): 36 to 191 s each on one H200.", "r²SCAN relaxation of one of the parted halves, in our DFT code, 4 runs (100 to 184 atoms): 13 to 50 s each on one H200.", "r²SCAN transmission in our DFT code, 3 runs (504 atoms): 563 to 6,674 s each on one H100.", "PBEsol transmission in our DFT code (504 atoms): 3,562 s on one H100.", "LDA transmission in our DFT code (504 atoms): 3,092 s on one H100."]}